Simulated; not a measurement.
{"formula": "Sc5Ag", "space_group": "Cm", "property": "plasma frequency and Fermi velocity", "method": {"name": "r²SCAN", "program": "The DFT code and BoltzTraP2 26.3.1", "known_error": "In our tests on 28 metals, its plasma frequencies missed the measured ones by 13% in the median and were mostly too high, most of all in the magnets Fe and FeSn, at 1.7 and 2.6 times the measured."}, "notes": ["BoltzTraP2 interpolated the bands from 637 irreducible k-points. The sums over the Fermi surface are at 300 K, without spin–orbit coupling. The plasma frequency is Drude's, unscreened. All electrons are taken to have one mean free path λ, which isn't calculated. Correlations that make electrons heavier are left out.", "These are the figures of the magnetic order that is given, and can change much with that order."], "caution": "The crystal's structure or ground state is in some doubt; see the notes after the results.", "values": {"plasma_frequency_eV": 1.86, "rms_fermi_velocity_1e5_m_per_s": 2.18, "resistivity_times_mean_free_path_1e-16_ohm_m2": 33.9, "lowest_plasma_frequency_eV": 0.85, "highest_plasma_frequency_eV": 2.75, "resistivity_times_mean_free_path_along_best_axis_1e-16_ohm_m2": 16.8, "resistivity_times_mean_free_path_along_worst_axis_1e-16_ohm_m2": 117}, "structure": {"cell": {"a": 11.297, "b": 3.451, "c": 7.673, "beta": 111.21}, "sites": [["Sc", "2a", 0, 0, 0], ["Sc", "2a", -0.0232, 0, 0.5446], ["Sc", "2a", 0.2923, 0, 0.7092], ["Sc", "2a", 0.319, 0, 0.1693], ["Sc", "2a", 0.6422, 0, 0.3507], ["Ag", "2a", 0.6463, 0, 0.8566]], "relaxed_in": "r²SCAN", "starting_structure": "a calculated one from the Alexandria database"}, "ground_state": {"method": "r²SCAN", "program": "dft", "energy_above_hull_meV_per_atom": 62, "magnetic_order": "antiferromagnetic"}, "notes_on_the_results": {"notes": ["The plasma frequency is 2.75 eV along b, 1.45 at 5° from a and 0.85 at 5° from the normal to the ab plane, with a root mean square of 1.86. On their own k-mesh, these sums have 0.65 states per eV and atom at the Fermi level.", "The resistivity times λ is 16.8 × 10⁻¹⁶ Ω m² along b, 49.4 at 7° from a and 117 at 7° from the normal to the ab plane, with a harmonic mean of 33.9.", "The remaining notes are on the crystal's structure and ground state.", "The crystal's relaxation moved far from the starting structure.", "Another structure of this formula, one from Alexandria in space group P4/mmm, lies 11 meV per atom below the crystal.", "DFT often gives a metal weak moments that the real one lacks, so this one's may not be real."]}, "run_times": {"this_property": ["r²SCAN single point with band energies, 5 runs (12 atoms, 432 k-points, spin-polarised): from 83 s (bands at 216 k-points) to 3.8 min (bands at 88 k-points) on 16 vCPUs, summing to 14 min.", "BoltzTraP2, band interpolation and Boltzmann transport, 3 runs (12 atoms, 20 bands): from 4 s (88 irreducible k-points) to 5 s (637 irreducible k-points) on 4 vCPUs (Intel Xeon), summing to 13 s.", "Together these used 3.7 vCPU-hours."]}}